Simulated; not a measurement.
{"formula": "Y2SiO4(CO3)", "space_group": "P-1", "property": "electric field gradients and quadrupole couplings", "method": {"name": "r²SCAN", "program": "dft", "known_error": "In our tests on 74 crystals, 83 quadrupole couplings of various elements lay typically 10% from the measured ones, and within 25% four times in five, though small ones can be far off."}, "notes": ["The gradients are for atoms at rest. Vzz is the tensor's principal value of largest size. A coupling is the size of eQVzz/h, for the isotope's tabulated quadrupole moment Q (Stone, IAEA, INDC(NDS)-0833, 2021). A site's number counts its element's sites in the structure's order.", "The remaining notes are on the crystal's structure and ground state.", "The gap in r²SCAN is typically 20 to 30% too narrow, by our tests."], "caution": "Some of these results are doubtful; see the notes after them.", "values": {"sites": {"Y1": {"Vzz_1e21_V_per_m2": 9.97, "asymmetry": 0.46}, "Y2": {"Vzz_1e21_V_per_m2": -4.77, "asymmetry": 0.36}, "Si": {"Vzz_1e21_V_per_m2": 1.91, "asymmetry": 0.44}, "C": {"Vzz_1e21_V_per_m2": 3.09, "asymmetry": 0.1}, "O1": {"Vzz_1e21_V_per_m2": 4.24, "asymmetry": 0.26, "Vzz_axis": "towards a neighbouring Si", "isotope": "17O", "quadrupole_coupling_size_MHz": 2.62, "highest_NQR_line_MHz": 0.777}, "O2": {"Vzz_1e21_V_per_m2": 11.9, "asymmetry": 0.9, "Vzz_axis": "towards a neighbouring C", "isotope": "17O", "quadrupole_coupling_size_MHz": 7.38, "highest_NQR_line_MHz": 1.98}, "O3": {"Vzz_1e21_V_per_m2": 3.63, "asymmetry": 0.22, "Vzz_axis": "towards a neighbouring Si", "isotope": "17O", "quadrupole_coupling_size_MHz": 2.25, "highest_NQR_line_MHz": 0.668}, "O4": {"Vzz_1e21_V_per_m2": 13.1, "asymmetry": 0.96, "Vzz_axis": "towards a neighbouring C", "isotope": "17O", "quadrupole_coupling_size_MHz": 8.13, "highest_NQR_line_MHz": 2.16}, "O5": {"Vzz_1e21_V_per_m2": 4.99, "asymmetry": 0.75, "Vzz_axis": "towards a neighbouring Si", "isotope": "17O", "quadrupole_coupling_size_MHz": 3.09, "highest_NQR_line_MHz": 0.852}, "O6": {"Vzz_1e21_V_per_m2": 4.92, "asymmetry": 0.52, "Vzz_axis": "towards a neighbouring Si", "isotope": "17O", "quadrupole_coupling_size_MHz": 3.05, "highest_NQR_line_MHz": 0.871}, "O7": {"Vzz_1e21_V_per_m2": 12.5, "asymmetry": 0.92, "Vzz_axis": "towards a neighbouring C", "isotope": "17O", "quadrupole_coupling_size_MHz": 7.74, "highest_NQR_line_MHz": 2.07}}}, "structure": {"cell": {"a": 6.464, "b": 6.579, "c": 6.654, "alpha": 95.63, "beta": 116.35, "gamma": 92.57}, "sites": [["Y", "2i", 0.2438, 0.3316, 0.3113], ["Y", "2i", 0.2489, 0.0857, 0.7983], ["Si", "2i", 0.2365, 0.842, 0.2586], ["C", "2i", 0.3054, 0.5891, 0.7666], ["O", "2i", 0.0204, 0.2482, 0.9377], ["O", "2i", 0.1566, 0.7158, 0.75], ["O", "2i", 0.1679, 0.0161, 0.4115], ["O", "2i", 0.2348, 0.403, 0.6653], ["O", "2i", 0.3725, 0.6678, 0.4071], ["O", "2i", 0.3862, 0.9666, 0.1591], ["O", "2i", 0.4775, 0.3537, 0.122]], "relaxed_in": "r²SCAN", "starting_structure": "a measured one from the Crystallography Open Database"}, "ground_state": {"method": "r²SCAN", "program": "dft", "energy_above_hull_meV_per_atom": 0, "magnetic_order": "none"}, "notes_on_the_results": {"notes": ["By Löwdin's projections, O2's p orbital along the axis of Vzz holds 1.43 electrons, and the two across it 1.72 each on average; O4's p orbital along the axis of Vzz holds 1.42 electrons, and the two across it 1.74 each on average; O7's p orbital along the axis of Vzz holds 1.42 electrons, and the two across it 1.72 each on average. These counts move charge from anions to cations, so they compare only between sites with like neighbours, and to about 0.03 electron. They can explain a change of tens of percent in a gradient, but no smaller one.", "Where the asymmetry is near 1, Vzz's sign and axis say little."]}, "run_times": {"this_property": ["r²SCAN single point with electric field gradients (22 atoms, 180 k-points): 15 s on 16 vCPUs (Intel Xeon).", "r²SCAN single point (22 atoms, 180 k-points): 13 s on 16 vCPUs (AMD EPYC).", "Together these used 7.5 vCPU-minutes."]}}